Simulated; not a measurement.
{"formula": "Gd4OsBr4", "space_group": "C2/c", "property": "Mössbauer parameters", "of": {"nucleus": "155Gd"}, "method": {"name": "r²SCAN+rVV10", "program": "dft", "known_error": "In our tests its isomer shifts missed 17 measured ones by 0.02 mm/s on average, of a range of 0.7."}, "notes": ["The parameters are for atoms at rest. Velocities are for the γ ray of 86.5 keV. The coupling is eQVzz, for the ground level's tabulated quadrupole moment Q of +1270 mb (Stone, IAEA, INDC(NDS)-0833, 2021). A site's number counts its element's sites in the structure's order.", "The isomer shift is against a source in SmPd₃, from the density at the nucleus by a straight line that is fitted to the measured shifts of 17 sites. Thirteen of those sites are in closely related silicides, and none is in an oxide. In our tests on three metals, Vzz was 0.4 to 1.6 times the measured one.", "Spin–orbit coupling is left out, which can move the gradients at and beside Gd and Os. In our tests it moved some heavy elements' by next to nothing, and Bi's in Bi₂Se₃ by over half.", "The gradients are those of the magnetic state, whose order, uneven filling of the orbitals or slight distortion can give a site a gradient or an asymmetry that the structure's symmetry forbids.", "Where the asymmetry is near 1, the signs and Vzz's axis say little.", "The remaining notes are on the crystal's structure and ground state.", "r²SCAN+rVV10 can choose the wrong magnetic order, or give one to a crystal that really has none."], "caution": "The crystal's structure or ground state is in some doubt; see the notes after the results.", "structure": {"cell": {"a": 12.713, "b": 12.593, "c": 6.531, "beta": 91}, "sites": [["Gd", "8f", 0.0779, 0.1757, 0.4917], ["Gd", "8f", 0.1741, 0.078, 0.008], ["Os", "4e", 0, 0.9962, 0.25], ["Br", "8f", 0.1153, 0.3033, 0.0801], ["Br", "8f", 0.1965, 0.3893, 0.5828]], "relaxed_in": "r²SCAN+rVV10", "starting_structure": "a guess, made by putting other elements into another crystal's structure, and relaxing or resizing it with learned potentials"}, "values": {"sites": {"Gd1": {"isomer_shift_mm_per_s": 0.26, "quadrupole_coupling_mm_per_s": 4.61, "Vzz_1e21_V_per_m2": 10.5, "asymmetry": 0.89, "Vzz_axis": "towards a neighbouring Br"}, "Gd2": {"isomer_shift_mm_per_s": 0.27, "quadrupole_coupling_mm_per_s": 4.09, "Vzz_1e21_V_per_m2": 9.29, "asymmetry": 0.94, "Vzz_axis": "at 88° to its shortest bond (to Os)"}}, "mean_isomer_shift_mm_per_s": 0.26}, "ground_state": {"method": "r²SCAN+rVV10", "program": "dft", "energy_above_hull_meV_per_atom": 0, "magnetic_order": "antiferromagnetic"}, "notes_on_the_results": {"notes": ["No hyperfine field is given, since in our tests at Eu and Gd its contact part was 3 to 8 times the whole measured field.", "The remaining notes are on the crystal's structure and ground state.", "In r²SCAN+rVV10, a gap as narrow as this crystal's is often half the real one, or less."]}, "run_times": {"this_property": ["r²SCAN+rVV10 single point with electric field gradients (18 atoms, 72 k-points, spin-polarised): 2.8 min on 16 vCPUs (Intel Xeon)."]}}